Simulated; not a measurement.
{"formula": "YF3", "space_group": "Pnma", "property": "relaxed structure and ground state", "method": {"name": "PBE0", "program": "dft", "in_general": "The crystal is relaxed with density functional theory in a plane-wave PAW code, using PBE0, a hybrid functional with a quarter of exact exchange, with spin. DFT starts from a learned potential's guess (PET-MAD or PET-OMat) where that lies near the starting structure, and from the starting structure too where the guess goes far. A few collinear magnetic orders are tried wherever a moment survives, and the relaxation keeps the starting symmetry unless such an order lowers it. All this is at 0 K, for perfectly ordered crystals, without zero-point energy, spin–orbit coupling, a Hubbard U or long-range dispersion forces. Here r²SCAN relaxes each crystal first and searches its magnetic orders. PBE0 then relaxes it again on a coarser k-mesh, and its energy is corrected to the usual mesh by the change that r²SCAN shows between the two. In HSE06, where we tested it, that leaves an error of about 2 meV per atom in an insulator, and up to 20 in a metal. Where both functionals give a crystal no moments and a gap of over 0.15 eV, and r²SCAN shows that the coarser mesh displaces its structure, that is corrected in the same way."}, "structure": {"cell": {"a": 6.257, "b": 6.872, "c": 4.558}, "sites": [["Y", "4c", 0.1338, 0.25, 0.0482], ["F", "4c", 0.4704, 0.25, 0.8896], ["F", "8d", 0.1628, 0.5636, 0.8616]], "relaxed_in": "PBE0", "starting_structure": "a measured one from the Crystallography Open Database", "before_relaxation": {"space_group": "Pnma", "cell": {"a": 6.353, "b": 6.85, "c": 4.393}, "sites": [["Y", "4c", 0.134, 0.25, 0.059], ["F", "4c", 0.472, 0.25, 0.899], ["F", "8d", 0.165, 0.56, 0.863]]}}, "values": {"volume_Å3_per_atom": 12.25, "density_g_per_cm3": 4.94, "formation_energy_eV_per_atom": -4.34, "band_gap_eV": 10.86, "least_direct_gap_eV": 10.88, "magnetic_order": "none"}, "measured": ["Measured at an unlisted temperature: a = 6.353 Å, b = 6.850 Å and c = 4.393 Å (Zalkin and Templeton, Journal of the American Chemical Society 75, 2453, 1953; COD 4124705). The relaxed volume is 2.5% larger. In the measured cell, the relaxed fractional coordinates put every atom within 0.05 Å of its measured place."], "notes_on_the_results": {"notes": ["Relaxed YF₃: space group Pnma, 16 atoms in the primitive cell, 12.25 Å³ per atom, 4.94 g/cm³", "Neighbours: Y has 9 F (8 at 2.23 to 2.32 and 1 at 2.76 Å). F1 has 3 Y (1 at 2.23, 1 at 2.24 and 1 at 2.76 Å, the nearest two 136° apart). F2 has 3 Y (1 at 2.29, 1 at 2.30 and 1 at 2.32 Å). The shortest Y–Y distance is 3.63 Å.", "Formation energy: −4.340 eV per atom, from hcp Y (space group P6_3/mmc, ferromagnetic in the lowest state that our search found in PBE0, unlike the real metal) and F₂ molecules.", "Magnetism: no moments.", "r²SCAN had relaxed the crystal to 11.97 Å³ per atom.", "Band gap (PBE0): 10.86 eV, indirect, from the zone-boundary point k = (0, 0, 0.5) to Γ. The least direct gap is 10.88 eV, at Γ. On this structure r²SCAN's gap is 8.57 eV, and its least direct gap is 8.60 eV. Here k is in the reciprocal axes of the conventional cell."]}, "run_times": {"this_calculation": ["r²SCAN single point, 4 runs (16 atoms): from 6 s (48 k-points, spin-polarised) to 17 s (192 k-points) on 4 vCPUs, summing to 45 s.", "r²SCAN relaxation (16 atoms, 48 k-points, 5 steps): 7 s on 4 vCPUs (AMD EPYC).", "PBE0 relaxation (16 atoms, 16 k-points, 8 steps): 32 s on 16 vCPUs (AMD EPYC).", "r²SCAN single point with band energies (16 atoms, 48 k-points, bands at 87 k-points): 4 s on 16 vCPUs (AMD EPYC).", "r²SCAN single point with band energies, 2 runs (16 atoms, 48 k-points): 7 s (bands at 7 k-points) and 11 s (bands at 16 k-points) on 4 vCPUs (Intel Xeon).", "PBE0 single point with band energies (16 atoms, 36 k-points, bands at 1 k-point): 10 s on 16 vCPUs (AMD EPYC).", "Together these used 17 vCPU-minutes."]}}